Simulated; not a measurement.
{"formula": "Co3Pt", "space_group": "I4/mmm", "property": "relaxed structure and formation energy", "method": {"name": "r²SCAN", "program": "dft", "known_error": "On magnetic metals in our tests, it missed measured formation enthalpies by 0.08 eV per atom and volumes by 2% on average. Its competing phases and elements may have used any of our builds. Put on one zero, their energies agreed within 0.13 meV per atom in nine of ten, but about one magnetic run in fifty ended in another state."}, "notes": ["A learned potential took the relaxation's first steps, and DFT finished it. No distortion of lower symmetry was looked for, except any that an order of spins or orbitals brings, so the crystal may be unstable against one.", "The values with spin–orbit coupling rest on a further run, with no atom moved and the spins started along c. All the others leave it out.", "The hull is built from a list of measured and predicted phases of these elements, in the same method. Most of those were relaxed by a learned potential and then loosely by DFT, which in a few left the potential's cell as it was.", "In our tests the cohesive energies of 22 transition metals missed by 0.4 eV per atom on average, and a compound carries its elements' errors in proportion.", "The states at the Fermi level are averaged over about 0.1 eV.", "A label such as Co1 counts that element's sites, in the structure's order.", "The formation energy is relative to ferromagnetic fcc Co (lower in r²SCAN than its usual form) and fcc Pt.", "r²SCAN puts the magnetic metals Cr, Fe and Co too low in energy beside many of their compounds, so one that has been made can seem unstable, most of all where that element is among its competing phases. In our tests, the formation energies of CoSb, Co₂P, Zr₂Co, HfCo₂, FeGe, FeSi and Cr₃Si lay about 0.1 to 0.2 eV per atom above measured ones, but those of Pt's alloys with Cr or Fe (CrPt₃, FePt, FePt₃ and Fe₃Pt) lay about as far below.", "r²SCAN can give a metal moments that are too large, or that the real one lacks, and can choose the wrong order."], "caution": "Some of these results are doubtful; see the notes after them.", "values": {"formation_energy_eV_per_atom": -0.066, "energy_above_hull_meV_per_atom": 51, "cohesive_energy_eV_per_atom": 5.03, "band_gap_eV": 0.0, "states_at_fermi_level_per_eV_per_atom": 0.8, "unenhanced_sommerfeld_coefficient_mJ_per_K2_per_mol_of_atoms": 1.87, "density_g_per_cm3": 12.71, "volume_Å3_per_atom": 12.15, "magnetic_order": "ferromagnetic", "kind_of_order_is_decided_in_this_method": true, "net_moment_μB_per_formula_unit": 6.26, "formation_energy_with_spin_orbit_eV_per_atom": -0.061, "band_gap_with_spin_orbit_eV": 0.0, "states_at_fermi_level_with_spin_orbit_per_eV_per_atom": 0.84, "dimensions_of_bonding": 3, "is_polar": false, "nearest_neighbours_Å": {"Co–Co": 2.58, "Co–Pt": 2.58}, "neighbours": {"Co1": "8 Co at 2.58 Å and 4 Pt at 2.59 Å [cuboctahedron]", "Co2": "8 Co (4 at 2.58 and 4 at 2.59 Å) and 4 Pt at 2.58 Å [cuboctahedron]", "Pt": "12 Co (8 at 2.58 and 4 at 2.59 Å) [cuboctahedron]"}, "shortest_distances_of_other_pairs_Å": {"Pt–Pt": 3.66}, "lowest_mixture_of_other_formulas": [{"formula": "CoPt", "space_group": "P4/mmm", "share_of_atoms": 0.5, "formation_energy_eV_per_atom": -0.136, "structure_is_from": "the Materials Project"}, {"formula": "Co", "share_of_atoms": 0.5}], "energy_above_that_mixture_meV_per_atom": 2}, "structure": {"cell": {"a": 3.66, "c": 7.257}, "sites": [["Co", "2a", 0, 0, 0], ["Co", "4d", 0, 0.5, 0.25], ["Pt", "2b", 0, 0, 0.5]], "relaxed_in": "r²SCAN", "before_relaxation": {"source": "a calculated one from the Alexandria database", "space_group": "I4/mmm", "cell": {"a": 3.676, "c": 7.267}, "sites": [["Co", "2a", 0, 0, 0], ["Co", "4d", 0, 0.5, 0.25], ["Pt", "2b", 0, 0, 0.5]]}}, "notes_on_the_results": {"notes": ["The crystal lies 51 meV per atom above another structure of this formula, one from the Materials Project in space group P6_3/mmc. That structure has a formation energy of −0.117 eV per atom and 12.0 Å³ per atom, and is listed with 8 atoms in its primitive cell. On its own mesh of k-points, that structure's gap is zero in r²SCAN.", "The relaxed crystal is itself among the listed phases, one built by analogy with a form of Ni₃Pt."]}, "run_times": {"relaxation_and_ground_state": ["The learned potential PET-OMat, first guess at the structure, which DFT may not use (4 atoms): 19 s on 4 vCPUs (AMD EPYC).", "r²SCAN single point, 13 runs: from 7 s (4 atoms, 200 k-points, spin-polarised) to 49 s (8 atoms, 968 k-points, spin-polarised) on 4 vCPUs (AMD EPYC), summing to 3.6 min.", "r²SCAN single point, 5 runs (spin-polarised): from 12 s (8 atoms, 432 k-points, light settings) to 30 s (16 atoms, 440 k-points) on 16 vCPUs (AMD EPYC), summing to 1.7 min.", "r²SCAN relaxation (4 atoms, 800 k-points, spin-polarised, 7 steps): 26 s on 4 vCPUs (AMD EPYC).", "r²SCAN relaxation, 4 runs (spin-polarised): from 15 s (8 atoms, 384 k-points, 7 steps) to 47 s (16 atoms, 210 k-points, 8 steps) on 16 vCPUs (AMD EPYC), summing to 1.8 min.", "r²SCAN single point with band energies (4 atoms, 4,500 k-points, bands at 392 k-points, spin-polarised): 17 s on 16 vCPUs (AMD EPYC).", "r²SCAN single point with density of states (4 atoms, 3,456 k-points, spin-polarised): 13 s on 16 vCPUs (AMD EPYC).", "r²SCAN+SOC single point with density of states (4 atoms, 3,456 k-points): 36 s on 16 vCPUs (AMD EPYC).", "Together these used 92 vCPU-minutes."]}}